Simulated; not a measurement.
{"material": "amorphous SiO₂/largely crystalline HfO₂ with an oxide layer of 50% Pa and 50% Ti, at 3.6×10¹⁴ cations/cm²", "family": "thinner and thicker dipole layers between amorphous silica and largely crystalline hafnia", "design": {"dopant": "Pa", "codopant": "Ti", "share": 50, "cations": 4}, "added_cations_1e14_per_cm2": {"Pa": 1.81, "Ti": 1.81}, "method": "Learned potentials made this structure. NEP89 quenched the two films, and PET-MAD relaxed them, and then, with every mass set to 25 u, melted the middle of the stack at 5000 K, held it at 3200 K for 4.5 ps, cooled it to 1400 K in 9 ps and then to 100 K, and relaxed it. r²SCAN at 500 eV (PAW, Γ point, dipole correction) then relaxed it for up to 12 steps, towards 0.12 eV/Å. Atoms tagged 0 stayed where the potentials put them, and those tagged 2 moved as one body. The undoped stacks' and crystalline oxides' values were calculated beforehand in the DFT code, with the same PAW files. A threshold shift is the vacuum step of a blank, which is the same stack with a layer of HfO₂, less this stack's. The blank's layer has as many cations as this one. What HSE06 adds to the blank is taken from a blank with eight. No cell was tested for whether bonds still join the silica to the hafnia.", "check_against_measurements": "At this dose the method failed its check. With La, Al and Y, mean shifts from the blank were 0.165 V off, where predicting no shift gives 0.166, though the three came out in the measured order. From the stack with no layer, which wasn't the check's zero, they were 0.05 V off. The measured values were interpolated or scaled from other doses, and the other elements and quantities are unchecked at this one. No measured shift was compared for Pa. Measured with Ti alone, in other stacks: about +0.25 V for 1 nm of its oxide (Maeng et al., Applied Physics Letters 96, 082905, 2010).", "limits": "There is no silicon channel, gate metal or fixed charge, and the layer was put at the interface by hand. The potentials have no explicit long-range electrostatics. PET-MAD's energies favour large dipoles more than r²SCAN's do, so it probably exaggerates differences between layers. The slab's free faces can set its gap. The melt's height is fixed by an assumed volume for each oxide, which the added thickness mostly repeats.", "note": "This is one small glass. Its step scatters from glass to glass by 0.6 to 1.2 V, depending on the layer, so only the mean of many is a prediction. A state's shares are as the DFT code divides it among the atoms, and another division would give other shares.", "zero_of_the_shifts": "The blank only adds HfO₂ to HfO₂, which should shift nothing, yet its vacuum step lies 0.21 ± 0.05 V from that of the stack with no layer, for an unknown cause. So the zero of these shifts is unsure by about that much, and those from the blank were mostly more negative than the measured ones. This layer's mean shift is negative from the blank and positive from the stack with no layer, so the calculation doesn't show which way it moves a threshold.", "threshold_shift_of_all_cells_V": {"mean": -0.113, "standard_error": 0.058, "cells": 128, "mean_from_the_stack_with_no_layer": 0.1}, "r2SCAN": {"vacuum_step_hafnia_less_silica_eV": -1.845, "slab_gap_eV": 3.188, "highest_filled_state_shares": {"O": 0.93, "Si": 0.01, "Hf": 0.02, "Ti": 0.0, "Pa": 0.03}, "lowest_empty_state_shares": {"O": 0.09, "Si": 0.0, "Hf": 0.0, "Ti": 0.0, "Pa": 0.91}, "threshold_shift_V": 0.143, "largest_force_left_eV_per_angstrom": 0.068, "dopants": {"Pa": {"effective_coordination_number": 4.9, "oxygen_bond_angstrom": 2.133, "share_of_its_oxygens_on_Si": 0.2, "share_of_its_oxygens_on_Hf": 0.6}, "Ti": {"effective_coordination_number": 4.82, "oxygen_bond_angstrom": 1.886, "share_of_its_oxygens_on_Si": 0.67, "share_of_its_oxygens_on_Hf": 0.44}}, "Si_O_Si_bridges": 43, "oxygens_on_one_Si": 10, "O_O_bonds": 0}, "structure_from_the_learned_potentials": {"cell_angstrom": [10.5, 10.5, 28.0], "elements": "O Si Si O O Si Si O O Si O O Si O O O O O Si O O O O O O O O O Si O O Si O O O Si Si O O O Si O O O Si O O Si O O Si Si Si O Si O O O O Si O O Si Si Si O Si Si O O O O O O Hf O Hf Hf O O O O Hf Hf O Hf O O O O O O Hf Hf O O Hf Hf O O Hf O O Hf Hf O O O O Hf Hf O O Hf O O Hf O O O O O Hf O O Hf O Hf O Hf O O O O Hf O O O Hf O O O O Hf O O O Ti O O Pa O O Ti Pa O O", "tags": "0111010000010110100011110101010100000000111101111010001110010101110110011122112221212211122212112211221222211112112111221212121112222212112211211111111111111", "positions_angstrom": [[0.079, 10.281, 7.817], [6.337, 6.23, 13.131], [8.21, 5.41, 10.866], [0.716, 7.656, 12.98], [1.404, 2.57, 7.614], [6.115, 3.972, 9.077], [5.028, 10.358, 7.182], [2.867, 2.865, 5.503], [10.083, 4.404, 7.837], [9.795, 4.608, 6.226], [2.537, 8.238, 8.586], [5.896, 2.799, 10.159], [1.362, 2.436, 5.992], [8.843, 9.004, 12.09], [6.37, 9.752, 11.029], [9.0, 10.304, 5.658], [8.85, 6.862, 10.524], [5.268, 10.115, 8.761], [1.043, 3.939, 8.413], [8.203, 4.44, 5.874], [0.286, 8.757, 10.233], [5.648, 7.07, 11.917], [1.179, 3.735, 9.979], [0.438, 2.541, 12.097], [4.459, 1.349, 6.878], [4.235, 1.942, 17.012], [0.972, 0.906, 5.602], [6.745, 7.297, 14.307], [0.024, 10.211, 6.18], [9.394, 4.338, 11.016], [4.045, 9.175, 6.649], [5.255, 2.151, 11.506], [6.815, 3.069, 7.658], [0.403, 8.743, 5.659], [2.076, 5.134, 8.019], [9.358, 0.05, 8.87], [3.682, 5.298, 8.24], [0.218, 3.483, 5.465], [10.279, 6.094, 5.776], [7.656, 1.917, 5.539], [4.264, 7.85, 12.18], [0.694, 0.018, 12.335], [7.516, 5.443, 12.339], [3.374, 3.719, 14.934], [0.621, 7.326, 6.399], [4.804, 5.059, 9.449], [5.262, 5.223, 13.779], [4.936, 10.038, 10.348], [8.527, 9.265, 9.419], [2.228, 7.192, 6.188], [10.208, 1.158, 11.744], [4.264, 2.882, 6.35], [7.805, 0.562, 6.404], [8.265, 0.832, 7.949], [0.406, 3.97, 11.386], [4.373, 3.142, 12.432], [7.328, 4.926, 9.6], [6.435, 10.212, 6.399], [4.238, 3.925, 7.607], [1.519, 6.594, 12.043], [4.31, 6.599, 7.487], [4.344, 0.932, 10.924], [3.308, 7.849, 7.197], [4.648, 3.729, 13.945], [1.14, 7.763, 9.277], [9.838, 0.95, 10.157], [7.058, 3.302, 6.087], [9.22, 8.415, 10.62], [3.976, 8.852, 10.926], [5.545, 3.432, 5.47], [0.199, 7.421, 7.983], [1.676, 0.028, 14.996], [9.825, 7.12, 18.862], [3.082, 6.782, 12.332], [4.303, 3.609, 21.009], [0.422, 3.612, 22.483], [5.982, 8.858, 18.402], [3.327, 7.037, 17.369], [5.719, 5.364, 20.526], [3.189, 5.359, 20.721], [2.863, 0.108, 22.532], [7.342, 8.801, 16.737], [6.967, 1.858, 22.11], [0.728, 5.33, 18.379], [8.44, 5.359, 20.721], [6.968, 8.857, 22.11], [4.563, 10.453, 18.703], [1.741, 0.266, 18.081], [1.074, 5.066, 12.358], [8.113, 7.107, 22.533], [5.672, 3.612, 22.481], [5.716, 1.862, 20.524], [3.44, 3.85, 16.918], [1.718, 8.856, 22.111], [7.085, 3.434, 18.275], [9.857, 3.71, 18.883], [1.718, 5.358, 22.112], [4.305, 7.109, 21.01], [1.424, 6.609, 10.384], [9.888, 5.449, 16.883], [1.718, 1.858, 22.109], [0.422, 0.112, 22.483], [7.058, 1.334, 16.492], [9.555, 3.609, 21.009], [9.554, 7.11, 21.01], [0.421, 7.113, 22.485], [0.467, 1.863, 20.526], [9.914, 8.73, 16.821], [9.834, 10.486, 18.859], [8.53, 7.109, 17.27], [6.04, 5.28, 18.407], [3.19, 8.858, 20.721], [4.603, 3.678, 18.842], [8.641, 3.779, 16.926], [8.113, 0.108, 22.532], [1.786, 3.365, 18.076], [8.59, 0.026, 17.113], [2.14, 5.488, 16.877], [2.863, 7.106, 22.534], [3.189, 1.86, 20.72], [7.402, 5.471, 16.845], [8.44, 8.859, 20.721], [7.384, 1.792, 14.507], [2.864, 3.608, 22.535], [4.793, 8.431, 16.654], [9.554, 0.11, 21.008], [4.795, 0.001, 15.233], [5.861, 1.753, 18.281], [7.123, 7.125, 18.722], [4.303, 0.11, 21.008], [5.671, 0.113, 22.482], [0.469, 5.363, 20.527], [8.44, 1.86, 20.72], [5.671, 7.112, 22.485], [0.739, 8.82, 18.363], [0.468, 8.862, 20.525], [9.629, 1.882, 17.093], [7.11, 0.086, 18.641], [6.968, 5.358, 22.111], [5.718, 8.862, 20.526], [4.592, 7.156, 18.929], [4.434, 8.543, 13.653], [8.114, 3.608, 22.534], [0.508, 1.871, 18.477], [6.943, 10.031, 14.017], [8.845, 1.099, 12.649], [2.147, 8.575, 16.781], [7.444, 10.315, 12.326], [8.503, 3.285, 15.041], [6.464, 1.561, 12.427], [0.15, 9.506, 14.076], [4.684, 5.467, 16.934], [1.844, 7.101, 18.802], [5.745, 8.802, 14.897], [3.287, 10.496, 16.51], [5.77, 2.837, 14.669], [9.202, 0.134, 15.104]]}, "structure_after_r2SCAN": {"cell_angstrom": [10.5, 10.5, 28.0], "elements": "O Si Si O O Si Si O O Si O O Si O O O O O Si O O O O O O O O O Si O O Si O O O Si Si O O O Si O O O Si O O Si O O Si Si Si O Si O O O O Si O O Si Si Si O Si Si O O O O O O Hf O Hf Hf O O O O Hf Hf O Hf O O O O O O Hf Hf O O Hf Hf O O Hf O O Hf Hf O O O O Hf Hf O O Hf O O Hf O O O O O Hf O O Hf O Hf O Hf O O O O Hf O O O Hf O O O O Hf O O O Ti O O Pa O O Ti Pa O O", "tags": "0111010000010110100011110101010100000000111101111010001110010101110110011122112221212211122212112211221222211112112111221212121112222212112211211111111111111", "positions_angstrom": [[0.079, 10.281, 7.817], [6.438, 6.095, 12.998], [8.266, 5.307, 10.776], [0.904, 7.552, 12.908], [1.404, 2.57, 7.614], [6.069, 3.923, 9.036], [5.028, 10.358, 7.182], [2.867, 2.865, 5.503], [10.083, 4.404, 7.837], [9.795, 4.608, 6.226], [2.537, 8.238, 8.586], [5.8, 2.668, 10.011], [1.362, 2.436, 5.992], [8.91, 8.892, 12.055], [6.319, 9.554, 10.988], [9.0, 10.304, 5.658], [8.873, 6.781, 10.441], [5.268, 10.115, 8.761], [1.043, 3.939, 8.413], [8.203, 4.44, 5.874], [0.321, 8.691, 10.231], [5.77, 6.912, 11.754], [1.265, 3.674, 9.962], [0.478, 2.474, 12.086], [4.459, 1.349, 6.878], [4.39, 1.725, 16.775], [0.972, 0.906, 5.602], [6.912, 7.145, 14.151], [0.024, 10.211, 6.18], [9.468, 4.255, 10.878], [4.045, 9.175, 6.649], [5.224, 2.018, 11.373], [6.815, 3.069, 7.658], [0.403, 8.743, 5.659], [2.076, 5.134, 8.019], [9.358, 0.05, 8.87], [3.682, 5.298, 8.24], [0.218, 3.483, 5.465], [10.279, 6.094, 5.776], [7.656, 1.917, 5.539], [4.369, 7.651, 12.05], [0.65, -0.06, 12.343], [7.629, 5.279, 12.273], [3.448, 3.537, 14.72], [0.621, 7.326, 6.399], [4.792, 5.043, 9.452], [5.3, 5.155, 13.634], [4.895, 9.904, 10.314], [8.544, 9.262, 9.448], [2.228, 7.192, 6.188], [10.232, 1.108, 11.717], [4.264, 2.882, 6.35], [7.805, 0.562, 6.404], [8.265, 0.832, 7.949], [0.451, 3.883, 11.343], [4.408, 3.07, 12.275], [7.308, 4.832, 9.582], [6.435, 10.212, 6.399], [4.238, 3.925, 7.607], [1.64, 6.453, 11.96], [4.31, 6.599, 7.487], [4.282, 0.776, 10.909], [3.308, 7.849, 7.197], [4.735, 3.641, 13.764], [1.164, 7.718, 9.26], [9.904, 0.932, 10.124], [7.058, 3.302, 6.087], [9.261, 8.328, 10.575], [3.971, 8.67, 10.843], [5.545, 3.432, 5.47], [0.199, 7.421, 7.983], [1.869, -0.091, 14.854], [10.006, 6.916, 18.526], [3.214, 6.552, 12.22], [4.51, 3.371, 20.706], [0.628, 3.374, 22.18], [6.167, 8.641, 18.124], [3.488, 6.815, 17.088], [5.926, 5.126, 20.223], [3.396, 5.121, 20.418], [3.07, -0.13, 22.228], [7.493, 8.619, 16.44], [7.174, 1.62, 21.806], [0.89, 5.112, 18.078], [8.648, 5.121, 20.418], [7.175, 8.62, 21.806], [4.752, 10.227, 18.419], [1.925, 0.019, 17.856], [1.099, 4.98, 12.322], [8.32, 6.869, 22.23], [5.879, 3.374, 22.178], [5.923, 1.624, 20.22], [3.603, 3.627, 16.68], [1.925, 8.618, 21.807], [7.268, 3.232, 18.018], [10.04, 3.481, 18.584], [1.925, 5.12, 21.808], [4.512, 6.871, 20.707], [1.474, 6.531, 10.323], [10.053, 5.227, 16.584], [1.925, 1.62, 21.806], [0.629, -0.126, 22.179], [7.24, 1.195, 16.25], [9.762, 3.371, 20.706], [9.761, 6.872, 20.706], [0.628, 6.875, 22.182], [0.674, 1.625, 20.222], [10.085, 8.527, 16.453], [10.004, 10.242, 18.548], [8.687, 6.882, 16.936], [6.219, 5.069, 18.106], [3.397, 8.62, 20.418], [4.799, 3.457, 18.556], [8.815, 3.554, 16.65], [8.32, -0.13, 22.228], [1.956, 3.139, 17.811], [8.736, -0.155, 16.84], [2.304, 5.271, 16.616], [3.07, 6.868, 22.23], [3.396, 1.623, 20.417], [7.568, 5.245, 16.547], [8.647, 8.622, 20.418], [7.467, 1.686, 14.249], [3.071, 3.37, 22.231], [4.934, 8.257, 16.413], [9.76, -0.128, 20.705], [5.008, -0.143, 15.03], [6.042, 1.561, 18.004], [7.321, 6.913, 18.405], [4.51, -0.128, 20.705], [5.878, -0.125, 22.179], [0.676, 5.125, 20.223], [8.647, 1.622, 20.416], [5.878, 6.874, 22.181], [0.907, 8.59, 18.054], [0.675, 8.624, 20.222], [9.819, 1.662, 16.81], [7.291, -0.126, 18.363], [7.175, 5.12, 21.807], [5.925, 8.624, 20.223], [4.788, 6.921, 18.629], [4.571, 8.348, 13.514], [8.321, 3.37, 22.23], [0.699, 1.637, 18.184], [7.094, 9.904, 13.838], [8.792, 1.104, 12.476], [2.292, 8.347, 16.493], [7.5, 10.194, 12.139], [8.681, 3.098, 14.766], [6.438, 1.409, 12.266], [0.315, 9.305, 14.044], [4.847, 5.243, 16.654], [2.028, 6.883, 18.524], [5.922, 8.671, 14.717], [3.478, 10.281, 16.288], [5.911, 2.816, 14.485], [9.351, -0.018, 14.84]]}, "run_times": ["melt and quench of 2 cells with the learned potential PET-MAD, 64 runs (157 atoms): 2,881 to 5,072 s each on 4 vCPUs (AMD EPYC, Intel Xeon).", "r²SCAN relaxation, 128 runs (157 atoms): 194 to 1,286 s each on 16 vCPUs (AMD EPYC, Intel Xeon).", "HSE06 single point, 4 runs (157 atoms): 409 to 692 s each on 16 vCPUs (AMD EPYC)."]}